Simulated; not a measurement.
{"formula": "ZrFePd6", "space_group": "P4/mmm", "property": "phonon-limited electrical resistivity", "method": {"name": "Harmonic phonons and their coupling to each spin's electrons by linear response in PBEsol, without spin–orbit coupling, and then the Boltzmann equation with the spins held in the ground state's order, whose result our own script scales to the converged plasma energies", "program": "dft", "known_error": "It leaves out magnons and disorder of the spins, and in our tests it gave 0.24 to 0.79 times the measured resistivities of seven magnets that are ordered at 300 K, and Fe's current a polarisation of 21%, against 77% measured in a film (arXiv:2412.20531)."}, "notes": ["Its metals are perfectly ordered here, and a real alloy of them may not be. The resistivity is the ordered model's. Scattering by disorder is left out, and can far outweigh the phonons', so the disordered alloy's may be many times higher.", "The mesh of phonons stands for a supercell 11 Å wide.", "The resistivity that is given without an axis is the inverse of the conductivity's mean over directions, any mean free path is a mean too, and each plasma energy a root mean square.", "Magnons and disorder of the spins are left out. They add to the resistivity and mix the two spins' currents, the more so the nearer the ordering temperature is, which isn't calculated here.", "A magnet's phonons are interpolated plainly, with no correction from the mesh for the Fermi surface, which can put λ a fifth or more off.", "These numbers are for spins that are held in order, which can itself make directions differ. If the real crystal orders only below 300 K, or not at all, then at 300 K its current isn't polarised, and any disordered moments may scatter more than the phonons do.", "It's in PBEsol since we don't run r²SCAN's linear response on magnets.", "The remaining notes are on the crystal's structure and ground state.", "r²SCAN can give a metal moments that are too large, or that the real one lacks, and can choose the wrong order."], "caution": "Some of these results are doubtful; see the notes after them.", "values": {"resistivity_300K_microohm_cm": 11, "resistivity_by_axis_300K_microohm_cm": {"a": 8.9, "c": 21}, "current_weighted_mean_free_path_300K_nm": 24, "currents_spin_polarisation_towards_the_majority_percent": 56, "largest_size_of_that_polarisation_along_any_direction_percent": 58, "carriers_by_spin": {"majority": {"plasma_energy_eV": 3.0, "states_at_fermi_level_per_eV_per_atom": 0.15, "electron_phonon_coupling_lambda": 0.12, "transport_electron_phonon_coupling": 0.12}, "minority": {"plasma_energy_eV": 1.9, "states_at_fermi_level_per_eV_per_atom": 0.23, "electron_phonon_coupling_lambda": 0.13, "transport_electron_phonon_coupling": 0.16}}}, "structure": {"cell": {"a": 3.943, "c": 7.833}, "sites": [["Zr", "1a", 0, 0, 0], ["Fe", "1b", 0, 0, 0.5], ["Pd", "1c", 0.5, 0.5, 0], ["Pd", "1d", 0.5, 0.5, 0.5], ["Pd", "4i", 0, 0.5, 0.2575]], "relaxed_in": "r²SCAN", "starting_structure": "a calculated one from the Alexandria database"}, "ground_state": {"method": "r²SCAN", "program": "dft", "energy_above_hull_meV_per_atom": 0, "magnetic_order": "ferromagnetic"}, "notes_on_the_results": {"notes": ["The values aren't for the structure given, but for the one to which it relaxes again in PBEsol, where its volume is 2.4% smaller. The moments within its atoms' spheres are 3% below the ground state's, and its net moment is 4.45 μB per formula unit, against the ground state's 4.50.", "The current is shared between the spins by Ziman's formula, as if only phonons scattered, and no collision flipped a spin. Its polarisation is then +56% in the mean over directions, and runs from +44% to +58% with the direction.", "Any mean free path isn't scaled to the converged plasma energies, and its convergence wasn't checked. With an eighth of the points on the mesh for the Fermi surface, the resistivity differs by up to 5%. For a spin that carries much of the current, the density of states on the mesh for the Fermi surface is 4% below the converged one, so λ is probably about as much too low. The phonons' own mesh wasn't refined. At q = (0, 0, 0.5), q = (0.5, 0, 0.5) and q = (0.5, 0.5, 0.5) in the reciprocal axes of the cell that is given, where a distortion would double the primitive cell, the phonons are merely interpolated, so an instability there could be missed."]}, "run_times": {"this_property": ["PBEsol single point, 2 runs (8 atoms, spin-polarised): 7 s (64 k-points) and 27 s (810 k-points) on 4 vCPUs (Intel Xeon).", "PBEsol relaxation (8 atoms, 294 k-points, spin-polarised, 5 steps): 15 s on 4 vCPUs (Intel Xeon).", "PBEsol DFPT electron–phonon coupling with its ground state and Boltzmann resistivity (8 atoms, 216 k-points, 8-point q-mesh, 4,096-point fine k- and q-mesh, spin-polarised): 12 min on 60 vCPUs (Intel Xeon).", "Together these used 12 vCPU-hours."]}}